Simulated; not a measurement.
{"formula": "Y2(CN2)3", "space_group": "R-3c", "property": "band gap under pressure", "method": {"name": "r²SCAN, from cells of slightly less and more volume with the shape and atoms relaxed, at 0 K", "program": "dft", "known_error": "In our tests of r²SCAN on nine mostly stiff crystals without moments, the gap's dE/d ln V was on average 1.0 eV from the measured one and its dE/dP 7 meV per GPa, though a soft crystal's error per GPa can be many times that."}, "notes": ["The remaining notes are on the crystal's structure and ground state.", "The gap in r²SCAN is typically 20 to 30% too narrow, by our tests."], "caution": "Some of these results are doubtful; see the notes after them.", "structure": {"cell": {"a": 6.451, "c": 29.738}, "sites": [["Y", "12c", 0, 0, 0.1635], ["C", "18e", 0.2926, 0, 0.25], ["N", "36f", 0.0065, 0.4143, 0.9553]], "relaxed_in": "r²SCAN", "starting_structure": "a calculated one from the Materials Project"}, "values": {"gap_slope_with_pressure_meV_per_GPa": 12.9, "gap_slope_with_log_volume_eV": -0.87, "least_direct_gap_slope_with_log_volume_eV": -1.73, "hydrostatic_bulk_modulus_GPa": 67.1}, "ground_state": {"method": "r²SCAN", "program": "dft", "energy_above_hull_meV_per_atom": 7, "band_gap_eV": 4.4, "magnetic_order": "none"}, "notes_on_the_results": {"notes": ["With 2% less and more volume (steps of 0.02 in ln V), and the shape and atoms relaxed, the pressure changes by +1.36 and −1.32 GPa, which is a bulk modulus of 67.1 GPa. Each 1% of volume changes a by 0.51% and c by −0.03%.", "The r²SCAN gap changes by +15 meV when squeezed and by −20 meV when stretched, so dE/d ln V is −0.87 eV and dE/dP is 12.9 meV per GPa.", "The least direct gap changes by +34 meV when squeezed and by −35 meV when stretched, so its dE/d ln V is −1.73 eV and its dE/dP is 25.7 meV per GPa.", "A slope of under 1 eV in the volume is within the method's error, so even its sign is unsure.", "The remaining notes are on the crystal's structure and ground state.", "The crystal lies 7 meV per atom above another structure of this formula, one built by analogy with a form of Tm₂C₃N₆, in space group C2/m."]}, "run_times": {"this_property": ["r²SCAN relaxation in a fixed cell, 5 runs (22 atoms, 108 k-points): from 7 s (1 step) to 10 s (4 steps) on 16 vCPUs, summing to 44 s.", "r²SCAN single point with band energies, 2 runs (22 atoms, 36 k-points, bands at 23 k-points): 11 to 14 s each on 4 vCPUs (AMD EPYC).", "r²SCAN single point with band energies (22 atoms, 36 k-points, bands at 30 k-points): 7 s on 16 vCPUs (Intel Xeon).", "Together these used 15 vCPU-minutes."]}}